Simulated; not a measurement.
{"formula": "La3Pd3Cu2", "space_group": "Cmcm", "property": "optical response and colour of a metal", "method": {"name": "r²SCAN", "program": "dft", "known_error": "In our tests on 21 metals, its reflectance near 633 nm missed the measured one by 4 percentage points in the median, but by 19 to 28 in copper, TiN and AuAl₂, and in an earlier test by 38 in VN."}, "notes": ["The spectrum is that of independent particles, without local fields or spin–orbit coupling. The free electrons' damping isn't calculated, but taken as 0.1 eV. The transitions between bands are smeared by 0.1 eV, and their lifetimes, which would smooth peaks and dips, are left out.", "A reflectance is a flat surface's at normal incidence, and the colour is that of its mirror reflection in daylight. They and ε are means over polarisations. The film is free-standing and has that mean ε, and the sunlight is AM1.5G. The sphere is far smaller than the wavelength, and a value for a range is a mean over photon energy. The dip is the lowest clear local minimum from 390 to 750 nm, and its place is only rough.", "r²SCAN puts the filled d bands of Cu too high, so any transitions from them begin too low, in a true metal by some tenths of an eV. r²SCAN misplaces the f levels of La, so the transitions from or to them are unreliable.", "The lowest plasmon is taken as the first energy at which ε₁ rises through zero with an ε₂ under 2, or under 5 if that zero is sharp. The strongest peak of energy loss can lie far higher. Over 8 eV ε₁ often grazes zero, so the plasmon can be many eV wide, and another zero could have counted. Its energy hasn't been tested against measurement."], "structure": {"cell": {"a": 4.355, "b": 10.923, "c": 15.083}, "sites": [["La", "4c", 0, 0.12, 0.25], ["La", "8f", 0, 0.3938, 0.0977], ["Pd", "4c", 0, 0.8336, 0.25], ["Pd", "8f", 0, 0.1084, 0.0461], ["Cu", "8f", 0, 0.3045, 0.6075]], "relaxed_in": "r²SCAN", "starting_structure": "a calculated one from the Alexandria database"}, "values": {"unscreened_plasma_energy_of_free_electrons_eV": 2.32, "least_unscreened_plasma_energy_over_polarisations_eV": 1.83, "polarisation_of_plasmon_and_onset": "along a", "lowest_plasmon_eV": 10.02, "interband_onset_eV": null, "reflectance_percent": {"450 nm": 47, "550 nm": 45, "633 nm": 53, "650 nm": 54}, "permittivity_at_633_nm": {"ε1": -3.1, "ε2": 14}, "dip_in_reflectance": {"wavelength_nm": 530, "reflectance_percent": 45}, "interband_ε2": {"0.5 eV": 77, "0.75 eV": 53, "1 eV": 42, "1.25 eV": 30, "1.5 eV": 22, "2 eV": 13, "3 eV": 13, "5 eV": 6.7}, "plasmonic_quality_−ε1/ε2_at_633_nm": 0.22, "colour_CIELAB": {"L*": 74, "a*": 4, "b*": 0, "C*": 4}, "sunlight_absorbed_by_an_opaque_piece_percent": 43, "daylight_through_a_10_nm_film_percent": 33, "width_of_hyperbolic_range_eV": 0.0, "absorption_of_a_small_sphere_in_water_um2_per_um3": {"400 to 700 nm": 18, "700 to 1350 nm": 5.7}, "mean_interband_ε2_from_800_to_2500_nm": 42}, "ground_state": {"method": "r²SCAN", "program": "dft", "energy_above_hull_meV_per_atom": 41, "magnetic_order": "none"}, "notes_on_the_results": {"notes": ["The free electrons' plasma energy is 2.32 eV (2.8 along a, 1.8 along b and 2.2 along c). The plasmon is given for light polarised along a, where the crystal conducts best. That polarisation's ε₁ first rises through zero at 2.13 eV, but with an ε₂ of 12 that is too damped to count as a plasmon. The lowest zero that is sharp, or has little loss, is the plasmon at 10.02 eV.", "For light polarised along a, the ε₂ of the transitions between bands is already over 1 at 0.3 eV, the lowest energy that is looked at, so no onset is given. A clear window, in which it stays under 1 just above the plasmon, is looked for only where the plasmon lies under 5 eV.", "At 633 nm, depending on the polarisation, it reflects 52% along a, 51% along b and 55% along c, a contrast of 4 points.", "The absorption of a small sphere of it in water has no strong, clear peak between 0.5 and 5 eV, but rises to 80 μm² per μm³ by 5 eV. The sphere's plasmon needs ε₁ near −3.5 and a small ε₂.", "From 2.68 eV to 3.20 eV, ε₁ is negative for one polarisation and positive for another, and that is the widest of several such stretches. But to count as hyperbolic it has to be larger in size than ε₂ in both, and no such range is 0.05 eV wide. Within that stretch it comes nearest at 2.84 eV, where ε is 0.16 + 12i along a, −0.73 + 13i along b and 1.0 + 14i along c."]}, "run_times": {"this_property": ["r²SCAN single point with independent-particle optics (16 atoms, 160 k-points, 40-point k-mesh for the optics, 330 bands, k·p interpolation between the k-points): 5.1 min on 4 vCPUs (AMD EPYC)."]}}